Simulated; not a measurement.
{"step": "H2O* + Br* → HBr* + OH*", "face": "Mo(110)", "about": "Part of a network of reactions for the thermal atomic layer deposition of Mo on itself. The slab was cut from the crystal at rev-vdW-DF2's lattice (a = 3.149 Å), and is 6.7 Å thick, with its lowest 50% of atoms held. In rev-vdW-DF2's tests of this slab with Cl, CO and an adatom, a finer k-mesh than the energies' moved an energy of adsorption by up to 0.03 eV (1.5%), a wider cell (where the site was the same) by 0.02 eV (0.8%), and more held layers by 0.02 eV (0.9%), where the percentages are of those energies' mean size. ", "method": "Plane-wave PAW DFT in our DFT code. rev-vdW-DF2 made the structures and vibrations, from starts that learned potentials proposed, and r²SCAN+rVV10, optB88-vdW and RPBE are single points on those structures. optB88-vdW is close kin to rev-vdW-DF2, so their agreement shows little, and RPBE has no dispersion, so it binds large fragments too weakly. A star marks what is adsorbed. Each fragment is alone in its cell on a clean face, where a film that grows is crowded and rough. Energies are electronic, with no zero-point energy unless they say so. The slab is Mo64, with its lowest 32 atoms held, in a cell of 1.12 nm² by 22.5 Å, with a dipole correction. Its k-mesh is 2×2 shifted for structures and 3×3 for energies, which are extrapolated from a Gaussian smearing of 0.2 eV. Each energy had a search for lower electronic states. rev-vdW-DF2's also tested for a magnet, and the other methods have spin only where it found one. Wavenumbers are with the slab held still, so by the reduced mass the stretch of a bond to one of its atoms is too low, by up to about half where that atom is much the lighter. Reactants and products are each at their lowest found, and apart, from runs that aren't among those timed here. Atoms count as bonded within 1.22 times the sum of their covalent radii plus 0.1 Å, and hollows of different stacking aren't told apart.", "search": "The learned potential PET-MAD began 18 scans and 40 guesses with the bonds half made, and refined the lowest, which it also tried at 24 other places. Another learned potential climbed from 32 copies of the lowest tops. DFT tried 2 of the lowest paths, and a lower one may exist. Moves between sites and conformers are taken to be faster than the step. One calculator jumped between all these structures, which is the likely cause of any warning on its trajectory's energy.", "known_errors": ["Against 15 barriers of small molecules on Ru, Rh, Ir and NiAl, derived from measurements (three are those of functionals that match molecular beams, one of them RPBE), the mean absolute error was 0.41 eV (46% of the mean size) in rev-vdW-DF2, 0.50 (55%) in r²SCAN+rVV10, 0.35 (39%) in optB88-vdW and 0.16 (18%) in RPBE. On average rev-vdW-DF2 put the 7 from the gas 0.56 eV (77%) too low, the 5 splittings on the surface 0.29 eV (31%) too low and the 3 recombinations 0.28 eV (22%) too high. In rev-vdW-DF2, 29 differences between them of over 0.2 eV (0.87 on average) were 58% off, and 86% had the right sign. So rev-vdW-DF2 missed our pass mark (0.2 eV and 25%, with differences under 50% off and 85% right in sign). RPBE met it. Trends between faces are barely tested. No measured case had a halogen, a precursor or a large ligand, or was on Mo or a silicide.", "A random 162 steps were searched again on PET-MAD alone, about three times as hard and from another seed. In rev-vdW-DF2 its top was over 0.1 eV lower (about 14% of a typical barrier) in 24, and that much higher in 11. Only 10 of the lower ones were converged saddles that lead to the products, and those were at most 0.5 eV lower.", "As a test of the program alone, VASP made r²SCAN+rVV10 single points on the same structures for 1099 steps of smaller fragments without spin. Its barriers differed from our DFT code's by a mean 0.004 eV (0.6% of their mean size), and by at most 0.03."], "outcome": "The top is a saddle that was converged on DFT's forces, with a negative curvature along its mode. DFT relaxations from its two sides gave the structures before and after it. Those could stop at 0.05 eV/Å, so either may be a shelf and no true minimum.", "top_above_the_reactants_eV": {"rev-vdW-DF2": 1.36, "r²SCAN+rVV10": 1.43, "optB88-vdW": 1.31, "RPBE": 1.45, "range": "0.14 eV, 10% of their mean size (0.12 eV without RPBE)"}, "reaction_energy_eV": {"rev-vdW-DF2": 1.12, "r²SCAN+rVV10": 1.2, "optB88-vdW": 1.11, "RPBE": 1.31, "range": "0.20 eV, 17% of their mean size (0.09 eV without RPBE)", "signs": "agree"}, "rates": {"about": "By transition-state theory, at kT/h over the highest in free energy of the top and the two sides, with no tunnelling, diffusion or count of equivalent paths. Where two fragments meet, a constant is per site, and is to be multiplied by both coverages. The adsorbate's atoms vibrate harmonically on a rigid slab, with imaginary modes and those under 50 cm⁻¹ raised to that, which understates the entropy of what is loosely bound.", "°C": [200, 300, 400], "forward": {"rev-vdW-DF2_zero_point_change_to_the_top_eV": -0.14, "rev-vdW-DF2_prefactor_over_the_top_at_300_°C_per_s": "3.5e+12", "log10_rate_constant_per_s": {"rev-vdW-DF2": [-0.4, 1.9, 3.5], "r²SCAN+rVV10": [-1.2, 1.2, 2.9], "optB88-vdW": [0.1, 2.3, 3.9], "RPBE": [-1.4, 1.1, 2.8], "range": [1.5, 1.2, 1.1], "range_without_RPBE": [1.3, 1.1, 1.0]}}, "backward": {"rev-vdW-DF2_zero_point_change_to_the_top_eV": -0.02, "rev-vdW-DF2_prefactor_over_the_top_at_300_°C_per_s": "1.6e+13", "log10_rate_constant_per_s": {"rev-vdW-DF2": [10.9, 11.3, 11.6], "r²SCAN+rVV10": [10.9, 11.3, 11.6], "optB88-vdW": [11.2, 11.6, 11.9], "RPBE": [11.9, 12.1, 12.3], "range": [1.0, 0.8, 0.7], "range_without_RPBE": [0.3, 0.3, 0.3]}}}, "in_rev-vdW-DF2": {"apart": {"H2O*": "O to 1 Mo", "Br*": "Br to 3 Mo", "HBr*": "Br to 2 Mo", "OH*": "O to 3 Mo"}, "along_the_path": {"before": {"eV_against_the_top_on_the_structures_mesh": -1.28, "parting_O1–H2_Å": 0.98, "forming_H2–Br4_Å": 2.69, "bonded": "O to 2 Mo; Br to 3 Mo"}, "top": {"eV_against_the_top_on_the_structures_mesh": 0.0, "parting_O1–H2_Å": 1.88, "forming_H2–Br4_Å": 1.47, "bonded": "O to 3 Mo; Br to 1 Mo"}, "after": {"eV_against_the_top_on_the_structures_mesh": -0.18, "parting_O1–H2_Å": 3.79, "forming_H2–Br4_Å": 1.47, "bonded": "O to 3 Mo; Br to 1 Mo"}}, "at_the_top": {"bonds_to_the_slab_Å": {"O1–Mo(s)": [2.19, 2.32, 2.36], "Br4–Mo(s)": [2.79]}, "own_bonds_Å": {"O1–H3": 0.98, "H2–Br4": 1.47}, "bader_charge_e": -0.64, "bader_charges_e": {"O1": -1.21, "H2": 0.2, "H3": 0.56, "Br4": -0.19}, "work_function_eV": {"clean": 4.84, "with_it": 4.25}, "d_band_centre_of_the_bonded_atoms_when_clean_eV": -0.21, "largest_move_of_a_slab_atom_Å": 0.13, "wavenumbers_cm-1": "110i 34 72 85 141 247 271 387 556 647 2175 3511", "structure_Å": "O1 0.00 0.00 1.56; H2 -1.28 0.81 2.69; H3 0.48 -0.28 2.37; Br4 -2.43 1.70 2.86; Mo(s) 1.25 -0.91 0.01; Mo(s) 0.26 1.73 0.03; Mo(s) -1.57 -0.85 0.02; Mo(s) -2.54 1.77 0.07"}}, "run_times": ["a search for a fragment's poses with the learned potential PET-MAD (67 atoms): 46 s on 16 vCPUs (AMD EPYC).", "a search for a step's saddles with the learned potential PET-MAD (68 atoms): 608 s on 16 vCPUs (AMD EPYC).", "rev-vdW-DF2 search for a saddle and its ends in our DFT code, with the learned potential PET-MAD choosing the steps, 2 runs (68 atoms): 280 to 330 s each on 16 vCPUs (AMD EPYC).", "rev-vdW-DF2 relaxation of a slab in our DFT code (64 atoms): 29 s on 16 vCPUs (AMD EPYC).", "rev-vdW-DF2 single point on a slab in our DFT code, with a search for lower electronic states, 3 runs (64 to 68 atoms): 19 to 252 s each on 16 vCPUs (AMD EPYC).", "r²SCAN+rVV10 single point on a slab in our DFT code, with a search for lower electronic states, 2 runs (64 to 68 atoms): 112 to 123 s each on 16 vCPUs (AMD EPYC).", "optB88-vdW single point on a slab in our DFT code, with a search for lower electronic states, 2 runs (64 to 68 atoms): 34 to 37 s each on 16 vCPUs (AMD EPYC).", "RPBE single point on a slab in our DFT code, with a search for lower electronic states, 2 runs (64 to 68 atoms): 32 to 34 s each on 16 vCPUs (AMD EPYC).", "searches for saddles and their ends with a learned potential, and not DFT (68 atoms): 23 s on one shared H100.", "rev-vdW-DF2 force constants of an adsorbate by finite differences in our DFT code (68 atoms): 292 s on 16 vCPUs (AMD EPYC)."]}